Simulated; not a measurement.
{"material": "amorphous SiO₂/largely crystalline HfO₂ with an oxide layer of 75% Na and 25% Ti", "family": "dipole layers between amorphous silica and largely crystalline hafnia", "design": {"dopant": "Ti", "codopant": "Na", "share": 75}, "added_cations_1e14_per_cm2": {"Na": 5.44, "Ti": 1.81}, "method": "Learned potentials made this structure. NEP89 quenched the two films, and PET-MAD relaxed them, and then, with every mass set to 25 u, melted the middle of the stack at 5000 K, held it at 3200 K for 4.5 ps, cooled it to 1400 K in 9 ps and then to 100 K, and relaxed it. r²SCAN at 500 eV (PAW, Γ point, dipole correction) then relaxed it for up to 12 steps, towards 0.12 eV/Å. Atoms tagged 0 stayed where the potentials put them, and those tagged 2 moved as one body. The undoped stacks' and crystalline oxides' values were calculated beforehand in the DFT code, with the same PAW files. A threshold shift is the vacuum step of a blank, which is the same stack with a layer of HfO₂, less this stack's.", "check_against_measurements": "This method missed its check: for six elements, differences between mean shifts were 0.32 V off, where 0.25 was allowed and predicting no change gives 0.44. That supports a large change's direction, and not its size. The other quantities are unchecked. No measured shift was compared for Na. Measured with Ti alone, in other stacks: about +0.25 V for 1 nm of its oxide (Maeng et al., Applied Physics Letters 96, 082905, 2010).", "limits": "There is no silicon channel, gate metal or fixed charge, and the layer was put at the interface by hand. The potentials have no explicit long-range electrostatics. PET-MAD's energies favour large dipoles more than r²SCAN's do, so it probably exaggerates differences between layers. The slab's free faces can set its gap. The melt's height is fixed by an assumed volume for each oxide, which the added thickness mostly repeats.", "note": "This is one small glass. Its step scatters from glass to glass by 0.6 to 1.2 V, depending on the layer, so only the mean of many is a prediction. A state's shares are as the DFT code divides it among the atoms, and another division would give other shares.", "zero_of_the_shifts": "The blank only adds HfO₂ to HfO₂, which should shift nothing, yet its vacuum step lies 0.26 ± 0.05 V from that of the stack with no layer, for an unknown cause. So the zero of these shifts is unsure by about that much, and those from the blank were mostly more negative than the measured ones.", "threshold_shift_of_all_cells_V": {"mean": -1.309, "standard_error": 0.075, "cells": 128, "mean_from_the_stack_with_no_layer": -1.045}, "r2SCAN": {"vacuum_step_hafnia_less_silica_eV": 1.405, "slab_gap_eV": 2.998, "highest_filled_state_shares": {"O": 0.95, "Si": 0.0, "Hf": 0.05, "Na": 0.0, "Ti": 0.0}, "lowest_empty_state_shares": {"O": 0.68, "Si": 0.29, "Hf": 0.0, "Na": 0.02, "Ti": 0.0}, "threshold_shift_V": -3.045, "largest_force_left_eV_per_angstrom": 0.274, "dopants": {"Na": {"effective_coordination_number": 4.64, "oxygen_bond_angstrom": 2.374, "share_of_its_oxygens_on_Si": 0.52, "share_of_its_oxygens_on_Hf": 0.59}, "Ti": {"effective_coordination_number": 3.98, "oxygen_bond_angstrom": 1.852, "share_of_its_oxygens_on_Si": 0.22, "share_of_its_oxygens_on_Hf": 0.78}}, "Si_O_Si_bridges": 43, "oxygens_on_one_Si": 10, "O_O_bonds": 0}, "HSE06_on_that_structure": {"vacuum_step_hafnia_less_silica_eV": 1.362, "slab_gap_eV": 3.94}, "structure_from_the_learned_potentials": {"cell_angstrom": [10.5, 10.5, 28.0], "elements": "O O Si O Si O Si O O O O Si O Si O O Si O O O O O O Si O O O O Si O O O Si Si Si O O Si O O Si O Si O O Si Si O O Si O Si Si O Si Si O O O O O O O O O O O Si O O Si Si O O Hf Hf O O O Hf Hf O O O O Hf Hf O Hf O Hf Hf O O O O O O O Hf Hf O O O O O O O O O Hf Hf O O O Hf Hf O O Hf O Hf O O O O Hf O Hf Hf O Hf Hf O O O O O Hf O Hf O O O O Na Ti Na Na Ti O O Na Na O Na O O O", "tags": "000011001110110101010000001100001000010110110011101011110100011001001010111221221112122122212111212211112111122112121222212221112221122212121221111111111111111", "positions_angstrom": [[2.664, 7.051, 7.376], [5.564, 3.476, 7.847], [6.219, 0.589, 6.877], [2.446, 10.055, 8.787], [7.513, 3.363, 11.916], [5.882, 8.379, 11.228], [6.163, 3.412, 6.346], [1.375, 8.033, 5.343], [8.556, 9.003, 10.9], [6.55, 6.383, 9.764], [0.473, 5.161, 14.017], [8.824, 4.387, 7.165], [4.376, 3.603, 10.392], [1.098, 10.305, 17.949], [7.292, 1.156, 7.989], [10.142, 7.273, 12.216], [5.41, 6.345, 5.853], [4.034, 7.218, 9.67], [6.736, 7.254, 5.544], [0.396, 0.004, 9.972], [0.376, 8.959, 7.594], [8.032, 5.595, 7.844], [9.531, 3.603, 8.405], [0.558, 3.048, 8.427], [3.46, 4.846, 8.425], [6.916, 9.828, 6.142], [6.031, 3.637, 12.489], [7.126, 2.948, 10.32], [0.179, 8.973, 5.996], [4.008, 6.889, 5.159], [3.392, 2.081, 8.447], [5.607, 4.732, 5.529], [4.671, 4.278, 11.901], [7.649, 8.38, 6.335], [3.836, 6.4, 8.303], [9.908, 4.815, 6.024], [5.872, 1.86, 5.88], [10.488, 1.43, 10.575], [5.21, 6.528, 7.452], [0.718, 8.132, 10.048], [9.434, 1.439, 13.385], [7.77, 8.082, 7.945], [5.347, 7.0, 10.628], [9.144, 6.762, 9.794], [9.162, 8.438, 5.697], [3.307, 0.58, 7.825], [7.836, 6.737, 8.895], [0.089, 1.5, 12.172], [9.798, 2.607, 14.438], [0.934, 4.253, 5.918], [4.875, 5.922, 11.72], [4.21, 3.451, 8.711], [7.439, 1.522, 9.649], [6.842, 9.928, 12.974], [1.05, 9.356, 9.058], [7.041, 9.563, 11.481], [0.987, 2.714, 5.297], [3.653, 4.191, 13.17], [1.383, 4.032, 7.448], [1.86, 5.415, 5.285], [4.829, 0.07, 7.573], [0.881, 2.678, 9.969], [9.024, 1.42, 9.904], [2.594, 0.757, 6.37], [7.766, 3.491, 6.365], [8.079, 1.983, 12.615], [0.278, 0.039, 5.49], [2.464, 6.873, 5.756], [8.479, 4.628, 12.131], [0.528, 1.597, 7.678], [9.754, 7.852, 10.817], [1.073, 1.298, 6.149], [8.252, 5.005, 14.976], [7.56, 7.174, 18.924], [9.042, 5.287, 18.684], [2.472, 8.588, 22.42], [1.001, 8.591, 21.027], [2.131, 5.95, 17.778], [8.972, 8.599, 20.82], [2.474, 1.586, 22.42], [9.068, 8.499, 18.53], [10.331, 10.396, 19.085], [7.324, 2.425, 18.659], [1.326, 10.339, 22.841], [7.454, 4.866, 17.419], [2.473, 5.084, 22.418], [10.39, 3.337, 21.304], [2.451, 10.032, 18.762], [7.726, 5.09, 22.404], [3.771, 6.837, 22.79], [5.136, 6.839, 21.314], [3.566, 1.28, 18.676], [3.77, 10.337, 22.795], [10.132, 4.798, 16.896], [6.735, 0.238, 10.346], [2.969, 6.416, 14.958], [8.973, 1.589, 20.822], [1.57, 1.247, 17.342], [1.004, 5.087, 21.021], [5.134, 10.338, 21.317], [3.671, 5.038, 18.663], [4.755, 6.839, 19.144], [4.979, 10.283, 19.199], [7.558, 9.841, 19.0], [3.718, 8.592, 20.834], [8.703, 10.074, 16.873], [10.234, 6.868, 19.185], [4.99, 3.462, 19.2], [5.642, 5.958, 14.762], [6.248, 8.59, 21.021], [5.137, 3.338, 21.314], [0.96, 3.215, 17.52], [10.219, 3.66, 19.188], [6.25, 1.587, 21.028], [4.602, 4.66, 16.82], [10.391, 6.839, 21.303], [9.523, 8.876, 15.404], [9.023, 6.842, 22.772], [6.58, 10.336, 22.839], [7.725, 8.59, 22.406], [8.976, 5.09, 20.819], [7.192, 6.506, 16.11], [1.326, 3.339, 22.841], [9.021, 10.341, 22.783], [3.722, 1.585, 20.834], [7.203, 2.59, 15.801], [9.284, 5.94, 13.531], [0.354, 7.509, 14.883], [7.728, 1.587, 22.41], [10.388, 10.341, 21.307], [3.77, 3.334, 22.79], [5.954, 8.5, 18.654], [8.585, 1.032, 18.448], [6.25, 5.09, 21.02], [6.581, 3.342, 22.835], [1.328, 6.836, 22.836], [8.947, 7.363, 16.835], [9.021, 3.34, 22.775], [1.185, 5.91, 15.911], [3.722, 5.084, 20.834], [5.99, 3.143, 17.432], [1.004, 1.59, 21.025], [6.582, 6.84, 22.834], [4.703, 1.655, 17.128], [0.577, 9.09, 17.04], [1.531, 3.224, 13.784], [4.114, 5.086, 14.987], [8.848, 9.976, 8.634], [5.853, 8.073, 13.824], [8.79, 3.397, 15.811], [9.62, 2.224, 17.09], [2.547, 3.232, 18.749], [6.864, 0.578, 14.869], [2.361, 7.87, 19.072], [1.977, 3.979, 15.912], [1.785, 6.855, 13.002], [9.426, 10.49, 14.071], [8.121, 7.561, 14.457], [6.066, 8.091, 16.723]]}, "structure_after_r2SCAN": {"cell_angstrom": [10.5, 10.5, 28.0], "elements": "O O Si O Si O Si O O O O Si O Si O O Si O O O O O O Si O O O O Si O O O Si Si Si O O Si O O Si O Si O O Si Si O O Si O Si Si O Si Si O O O O O O O O O O O Si O O Si Si O O Hf Hf O O O Hf Hf O O O O Hf Hf O Hf O Hf Hf O O O O O O O Hf Hf O O O O O O O O O Hf Hf O O O Hf Hf O O Hf O Hf O O O O Hf O Hf Hf O Hf Hf O O O O O Hf O Hf O O O O Na Ti Na Na Ti O O Na Na O Na O O O", "tags": "000011001110110101010000001100001000010110110011101011110100011001001010111221221112122122212111212211112111122112121222212221112221122212121221111111111111111", "positions_angstrom": [[2.664, 7.051, 7.376], [5.564, 3.476, 7.847], [6.219, 0.589, 6.877], [2.446, 10.055, 8.787], [7.499, 3.232, 11.854], [5.88, 8.328, 11.251], [6.163, 3.412, 6.346], [1.375, 8.033, 5.343], [8.577, 8.896, 10.98], [6.578, 6.376, 9.766], [0.435, 4.86, 13.87], [8.824, 4.387, 7.165], [4.373, 3.559, 10.36], [0.906, 9.87, 17.646], [7.292, 1.156, 7.989], [10.208, 7.038, 12.115], [5.41, 6.345, 5.853], [4.053, 7.195, 9.675], [6.736, 7.254, 5.544], [0.358, -0.002, 9.917], [0.376, 8.959, 7.594], [8.032, 5.595, 7.844], [9.531, 3.603, 8.405], [0.558, 3.048, 8.427], [3.46, 4.846, 8.425], [6.916, 9.828, 6.142], [6.036, 3.541, 12.46], [7.034, 2.86, 10.268], [0.179, 8.973, 5.996], [4.008, 6.889, 5.159], [3.392, 2.081, 8.447], [5.607, 4.732, 5.529], [4.687, 4.192, 11.871], [7.649, 8.38, 6.335], [3.836, 6.4, 8.303], [9.908, 4.815, 6.024], [5.872, 1.86, 5.88], [10.482, 1.422, 10.546], [5.21, 6.528, 7.452], [0.758, 8.137, 10.059], [9.402, 1.23, 13.299], [7.77, 8.082, 7.945], [5.361, 6.953, 10.644], [9.21, 6.778, 9.698], [9.162, 8.438, 5.697], [3.307, 0.58, 7.825], [7.854, 6.736, 8.895], [0.113, 1.425, 12.129], [9.737, 2.355, 14.386], [0.934, 4.253, 5.918], [4.899, 5.837, 11.696], [4.21, 3.451, 8.711], [7.436, 1.45, 9.654], [6.8, 9.842, 13.037], [1.052, 9.35, 9.058], [7.059, 9.48, 11.552], [0.987, 2.714, 5.297], [3.601, 4.044, 13.053], [1.383, 4.032, 7.448], [1.86, 5.415, 5.285], [4.829, 0.07, 7.573], [0.892, 2.669, 9.957], [9.031, 1.444, 9.854], [2.594, 0.757, 6.37], [7.766, 3.491, 6.365], [8.094, 1.826, 12.46], [0.278, 0.039, 5.49], [2.464, 6.873, 5.756], [8.486, 4.481, 11.965], [0.528, 1.597, 7.678], [9.802, 7.781, 10.818], [1.073, 1.298, 6.149], [8.167, 4.774, 14.8], [7.434, 6.587, 18.37], [8.986, 4.661, 18.473], [2.349, 8.009, 22.179], [0.878, 8.012, 20.785], [2.041, 5.558, 17.647], [8.849, 8.02, 20.578], [2.351, 1.007, 22.178], [9.058, 7.985, 18.254], [10.221, 9.885, 18.868], [7.004, 1.738, 18.383], [1.203, 9.76, 22.599], [7.408, 4.262, 17.162], [2.35, 4.505, 22.176], [10.267, 2.758, 21.063], [2.316, 9.837, 18.404], [7.604, 4.511, 22.163], [3.648, 6.258, 22.548], [5.013, 6.26, 21.073], [3.64, 0.86, 18.471], [3.647, 9.758, 22.554], [10.069, 4.382, 16.718], [6.819, 0.114, 10.336], [2.892, 6.142, 14.926], [8.85, 1.01, 20.581], [0.964, 0.68, 16.716], [0.882, 4.508, 20.78], [5.011, 9.759, 21.075], [3.495, 4.529, 18.456], [4.683, 6.281, 18.892], [4.887, 9.739, 18.946], [7.496, 9.267, 18.728], [3.595, 8.013, 20.592], [8.675, 9.707, 16.63], [10.065, 6.288, 18.953], [4.767, 2.82, 18.938], [5.574, 5.664, 14.699], [6.125, 8.011, 20.779], [5.014, 2.758, 21.072], [0.78, 2.65, 17.138], [10.134, 3.03, 18.947], [6.127, 1.008, 20.786], [4.504, 4.225, 16.667], [10.268, 6.26, 21.061], [9.458, 8.566, 15.133], [8.9, 6.263, 22.531], [6.457, 9.757, 22.597], [7.602, 8.011, 22.164], [8.853, 4.512, 20.578], [7.16, 6.146, 16.079], [1.203, 2.76, 22.599], [8.898, 9.762, 22.541], [3.599, 1.006, 20.592], [6.936, 2.259, 15.418], [9.274, 5.737, 13.431], [0.291, 7.177, 14.671], [7.605, 1.008, 22.168], [10.265, 9.762, 21.066], [3.647, 2.755, 22.548], [5.868, 7.998, 18.407], [8.469, 0.558, 18.284], [6.127, 4.511, 20.778], [6.458, 2.763, 22.594], [1.206, 6.257, 22.594], [8.948, 6.975, 16.506], [8.898, 2.761, 22.534], [1.08, 5.554, 15.782], [3.599, 4.506, 20.592], [5.838, 2.662, 17.134], [0.881, 1.011, 20.783], [6.459, 6.261, 22.592], [4.628, 1.126, 16.775], [0.462, 8.457, 16.987], [1.483, 2.954, 13.585], [4.044, 4.818, 14.89], [8.815, 9.888, 8.786], [5.836, 7.852, 13.882], [8.501, 3.085, 15.64], [9.209, 1.934, 16.92], [2.364, 2.612, 18.346], [6.509, 0.026, 15.224], [2.318, 7.572, 18.748], [1.889, 3.628, 15.716], [1.783, 6.594, 12.968], [9.49, 10.22, 13.818], [8.055, 7.34, 14.226], [5.98, 7.806, 16.446]]}, "run_times": ["melt and quench of 2 cells with the learned potential PET-MAD, 64 runs (159 atoms): 2,550 to 6,234 s each on 4 vCPUs (AMD EPYC, Intel Xeon).", "r²SCAN relaxation, 128 runs (159 atoms): 99 to 938 s each on 16 vCPUs (AMD EPYC, Intel Xeon).", "HSE06 single point, 4 runs (159 atoms): 542 to 815 s each on 16 vCPUs (AMD EPYC, Intel Xeon)."]}